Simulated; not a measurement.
{"formula": "Nb2Ni3Pt4", "space_group": "C2/m", "property": "relaxed structure and formation energy", "method": {"name": "r²SCAN", "program": "dft", "known_error": "On alloys and other crystals with few anions or none in our tests, it missed measured formation enthalpies by 0.05 eV per atom and volumes by 1.5% on average. Its competing phases and elements may have used any of our builds. Put on one zero, their energies agreed within 0.13 meV per atom in nine of ten, but about one magnetic run in fifty ended in another state."}, "notes": ["A learned potential took the relaxation's first steps, and DFT finished it. No distortion of lower symmetry was looked for, except any that an order of spins or orbitals brings, so the crystal may be unstable against one.", "The values with spin–orbit coupling rest on a further run, with no atom moved. All the others leave it out.", "The hull is built from a list of measured and predicted phases of these elements, in the same method. Most of those were relaxed by a learned potential and then loosely by DFT, which in a few left the potential's cell as it was.", "In our tests the cohesive energies of 22 transition metals missed by 0.4 eV per atom on average, and a compound carries its elements' errors in proportion.", "The states at the Fermi level are averaged over about 0.1 eV.", "A label such as Ni1 counts that element's sites, in the structure's order.", "The formation energy is relative to bcc Nb, ferromagnetic fcc Ni and fcc Pt.", "Our list of phases has no other structure of this formula, so none was compared."], "structure": {"cell": {"a": 8.725, "b": 3.846, "c": 8.052, "beta": 110.05}, "sites": [["Nb", "4i", 0.3249, 0, 0.7659], ["Ni", "2a", 0, 0, 0], ["Ni", "4i", 0.3355, 0, 0.4483], ["Pt", "4i", 0.0131, 0, 0.3378], ["Pt", "4i", 0.3373, 0, 0.1113]], "relaxed_in": "r²SCAN", "before_relaxation": {"source": "a calculated one from the Alexandria database", "space_group": "C2/m", "cell": {"a": 8.816, "b": 3.885, "c": 8.134, "beta": 110.36}, "sites": [["Nb", "4i", 0.3253, 0, 0.7667], ["Ni", "2a", 0, 0, 0], ["Ni", "4i", 0.3363, 0, 0.4479], ["Pt", "4i", 0.0133, 0, 0.3379], ["Pt", "4i", 0.3375, 0, 0.1113]]}}, "values": {"formation_energy_eV_per_atom": -0.526, "energy_above_hull_meV_per_atom": 53, "cohesive_energy_eV_per_atom": 6.03, "band_gap_eV": 0.0, "states_at_fermi_level_per_eV_per_atom": 0.61, "unenhanced_sommerfeld_coefficient_mJ_per_K2_per_mol_of_atoms": 1.44, "density_g_per_cm3": 14.95, "volume_Å3_per_atom": 14.1, "magnetic_order": "none", "formation_energy_with_spin_orbit_eV_per_atom": -0.518, "band_gap_with_spin_orbit_eV": 0.0, "states_at_fermi_level_with_spin_orbit_per_eV_per_atom": 0.62, "dimensions_of_bonding": 3, "is_polar": false, "nearest_neighbours_Å": {"Nb–Ni": 2.59, "Ni–Pt": 2.62, "Pt–Pt": 2.7}, "neighbours": {"Nb": "5 Ni (1 at 2.59, 2 at 2.64 and 2 at 2.76 Å) and 7 Pt at 2.68 to 2.78 Å [cuboctahedron]", "Ni1": "8 Pt (2 at 2.68, 4 at 2.72 and 2 at 2.77 Å) and 4 Nb at 2.76 Å [cuboctahedron]", "Ni2": "3 Nb (1 at 2.59 and 2 at 2.64 Å), 6 Pt at 2.62 to 2.80 Å and 3 Ni (1 at 2.70 and 2 at 2.73 Å) [cuboctahedron]", "Pt1": "6 Ni at 2.62 to 2.80 Å, 3 Nb (2 at 2.68 and 1 at 2.78 Å) and 3 Pt (1 at 2.70 and 2 at 2.73 Å) [cuboctahedron]", "Pt2": "4 Pt (2 at 2.71 and 2 at 2.73 Å), 4 Ni (3 at 2.72 and 1 at 2.77 Å) and 4 Nb (1 at 2.75, 2 at 2.76 and 1 at 2.77 Å) [cuboctahedron]"}, "shortest_distances_of_other_pairs_Å": {"Nb–Nb": 3.85}, "lowest_mixture_of_other_formulas": [{"formula": "NbNiPt2", "space_group": "Pmmn", "share_of_atoms": 0.889, "formation_energy_eV_per_atom": -0.651, "structure_is_by_analogy": true}, {"formula": "Ni", "share_of_atoms": 0.111}], "energy_above_that_mixture_meV_per_atom": 53}, "notes_on_the_results": {"notes": ["No lower state came from starting with parallel or opposed spins."]}, "run_times": {"relaxation_and_ground_state": ["The learned potential PET-OMat, first guess at the structure, which DFT may not use (9 atoms): 11 s on 4 vCPUs (AMD EPYC).", "r²SCAN single point, 8 runs (9 atoms): from 11 s (240 k-points, light settings) to 29 s (240 k-points, spin-polarised, light settings) on 4 vCPUs (AMD EPYC), summing to 2.5 min.", "r²SCAN single point, 4 runs: from 13 s (9 atoms, 675 k-points) to 25 s (18 atoms, 160 k-points, spin-polarised, light settings) on 16 vCPUs (AMD EPYC), summing to 80 s.", "r²SCAN relaxation (9 atoms, 300 k-points, 6 steps): 15 s on 16 vCPUs (AMD EPYC).", "r²SCAN single point with band energies (9 atoms, 384 k-points, bands at 482 k-points): 14 s on 16 vCPUs (AMD EPYC).", "r²SCAN single point with density of states (9 atoms, 144 k-points, 1,152-point k-mesh for the density of states): 12 s on 16 vCPUs (AMD EPYC).", "r²SCAN+SOC single point with density of states (9 atoms, 144 k-points, 1,152-point k-mesh for the density of states): 36 s on 16 vCPUs (AMD EPYC).", "Together these used 52 vCPU-minutes."]}}